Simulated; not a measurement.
{"property": "hyperfine couplings of a paramagnetic defect, as ESR and ENDOR would see them", "host": "β-Ga₂O₃", "formula": "Ga2O3", "defect": "C on a site of O", "symbol": "C_O", "charge": 3, "spin_S": "1/2", "lies_on": "site 1 of O's 3 kinds (3 Ga at a mean 1.91 Å in the crystal)", "method": "Every coupling is calculated by DFT, and not measured, in the plane-wave PAW program VASP 6.6.1 (a patched build), with the tensors as in Szász, Hornos, Marsman and Gali (Phys. Rev. B 88, 075202). Each is under its method's name: the screened hybrid HSE06; DD-PBE0, an unscreened hybrid with a share of 1/ε∞ = 0.265 of exact exchange (with ε∞ from r²SCAN in our DFT code); the meta-GGA r²SCAN; or the GGA PBEsol. With less exact exchange a trapped carrier tends to spread further. The cell has 170 sites, on r²SCAN's lattice from our DFT code, with the Γ point alone, a cutoff of 405 eV and the PAW files C, Ga_d_GW and O. The starting structure and the spin came from an earlier search over sites, shapes and spins, in r²SCAN and HSE06 in our DFT code. HSE06 relaxed it at that spin, aiming at forces under 0.05 eV/Å. Each method was then made self-consistent at that one structure and spin, from HSE06's orbitals. The contact term includes VASP's perturbative term for the core's polarisation at C and O, which VASP finds with a GGA's potential in every method. It leaves out the frozen core's polarisation at Ga. The calculation is scalar-relativistic, with no spin–orbit coupling, and so has no g shift and no orbital term. It has no vibrations either. Nuclear spins, moments and abundances are from EasySpin's table, after Stone (IAEA INDC(NDS)-0658 and 0650).", "lab_check": "For nuclei other than transition-metal guests' own, the method passed its check against 73 measured couplings of 45 centres: HSE06's median error in a coupling's size was 7%, with 65 within 30%. DD-PBE0's was 7%, r²SCAN's 10% and PBEsol's 19%. HSE06's median error in 16 measured quadrupole couplings' sizes was 8%, and 58 of 71 centres had the point group of their source's model. Signs weren't checked, and many of the measured values were read from abstracts or from others' tables. Another 8 measured centres have no finished calculation.", "known_error": "In tests in HSE06 on a few centres, the largest coupling of the atom with the most spin changed by up to 7% in a cell twice as large (5 centres, in SiC, AlN, Si₃N₄ and HfO₂), by up to 3% with a higher cutoff and finer grids (9 centres), and by under 1% when relaxed further (10). In the first two of those tests, weaker couplings changed by up to 11% and 6%. All of those were at the Γ point. For five more centres in smaller cells of InGaZnO₄, In₂O₃ and ZnO, three of them at a mean-value point, the higher cutoff and finer grids changed none by over 4%. In narrower gaps the spin reaches further, and the errors are larger: for Se⁺ in Si, in PBEsol, 512 sites on a mesh changed the nearest Si's coupling by about 20%, and a weaker one by over a factor of two. Each PAW file was tested on a few small radicals or free ions, against all-electron X2C in PySCF in the same functional, with the coupling's operator by our own code. Each isotope below has VASP's error in a for the worst test with s-like spin, and for the worst with pure p or d spin, whose a comes from polarisation alone, where there was such a test. Those errors are percentages of the all-electron HSE06 value, and a positive one lies on the side away from zero. With p or d spin, much of r²SCAN's and PBEsol's difference from HSE06 in a is this error in the core's treatment, so b and the atoms' spins compare the functionals more fairly. The field gradients weren't tested in that way. Quadrupole couplings of B, Zn, Ga, Ge and In may be somewhat off. Searching 61 defects again, with three times the random moves, found a lower state at 7 of their 183 stable charges (4%).", "definitions": "Couplings are for H = S·A·I, with the state's whole spin S, and include the sign of the isotope's magnetic moment. The isotropic part a is the contact term. The axial part b is half of the dipolar principal value of largest size, so an axial tensor has a + 2b along its axis and a − b across it. At g = 2, 28.0 MHz splits a line by 1 mT. Vzz is the electric field gradient's principal value of largest size, and η is |Vxx − Vyy|/|Vzz|. In the methods other than HSE06, b and Vzz are from the principal values whose axes lie nearest to HSE06's. An atom's spin is the net spin, in electrons, of all the space that is nearer to it than to any other atom, so a vacancy's is shared among its neighbours. The parts by angular momentum are those within its PAW sphere, which misses much of a diffuse orbital and can take in some of a neighbour's. Places are in Å from the defect's middle. They and the axes are in the Cartesian frame of the primitive cell below. A small v is a vacancy.", "notes": ["In the search this charge was never the lowest, at any Fermi level in the gap, so it would be seen only out of equilibrium, as after light or irradiation."], "structure_in_HSE06": {"in_words": "One C lies between the sites, with 2 O at 1.37 to 1.40 Å and 1 Ga at 2.01 Å. A 3-fold site of O is empty, 1.55 Å from the C. Of the host's other atoms, these have drawn apart: O–Ga from 1.94 to 2.56 Å and Ga–O from 1.94 to 2.95 Å.", "atoms_as_element_x_y_z_spin": ["C 0.37 0.59 -0.35 0.65", "O 1.71 0.69 -0.61 0.08", "O -0.15 1.83 0.05 0.10", "Ga -0.79 -0.49 -1.58 0.02", "Ga -0.81 0.99 1.79 0.03", "Ga -0.77 -2.29 1.71 0.01", "O -0.92 -0.60 2.87 0.01", "Ga -0.92 2.42 -1.64 0.02", "Ga 2.58 0.91 1.11 0.01"]}, "spin_on_all_atoms_by_element": {"HSE06": {"C": 0.65, "Ga": 0.09, "O": 0.26}, "DD-PBE0": {"C": 0.65, "Ga": 0.09, "O": 0.26}, "r²SCAN": {"C": 0.65, "Ga": 0.09, "O": 0.26}, "PBEsol": {"C": 0.57, "Ga": 0.13, "O": 0.3}}, "isotopes": {"¹³C": {"I": "1/2", "γ/2π_MHz/T": 10.708, "natural_abundance_percent": 1.07, "tests_on_radicals": {"with s-like spin": {"all_electron_a_in_HSE06_MHz": 288, "VASP's_error_percent": {"HSE06": 1, "r²SCAN": 9, "PBEsol": 5}}, "with pure p spin": {"all_electron_a_in_HSE06_MHz": 83.2, "VASP's_error_percent": {"HSE06": 5, "r²SCAN": 40, "PBEsol": 19}}, "VASP's_error_in_b_in_HSE06_percent": 3}}, "⁶⁹Ga": {"I": "3/2", "γ/2π_MHz/T": 10.248, "Q_barn": 0.171, "natural_abundance_percent": 60.108, "tests_on_radicals": {"with s-like spin": {"all_electron_a_in_HSE06_MHz": 1783, "VASP's_error_percent": {"HSE06": -1, "r²SCAN": -3, "PBEsol": 0}}, "with pure p spin": {"all_electron_a_in_HSE06_MHz": -310, "VASP's_error_percent": {"HSE06": 22, "r²SCAN": 31, "PBEsol": 5}}, "VASP's_error_in_b_in_HSE06_percent": -2}}, "¹⁷O": {"I": "5/2", "γ/2π_MHz/T": -5.774, "Q_barn": -0.0256, "natural_abundance_percent": 0.038, "tests_on_radicals": {"with s-like spin": {"all_electron_a_in_HSE06_MHz": -275, "VASP's_error_percent": {"HSE06": 3, "r²SCAN": 15, "PBEsol": 6}}, "with pure p spin": {"all_electron_a_in_HSE06_MHz": -58.8, "VASP's_error_percent": {"HSE06": 5, "r²SCAN": 69, "PBEsol": 19}}, "VASP's_error_in_b_in_HSE06_percent": 2}}}, "about_the_shells": "No symmetry was imposed on the runs. The approximate point group has those of the crystal's operations that keep the nearby atoms within 0.07 Å (0.2 Å in a flexible network, if its bonds match), and the main spins and their couplings within 15%, in HSE06 or on a mesh if one was run. Spins and tensors are averaged over it, since the supercell and its k-point often have less symmetry than the defect. Where they split like nuclei by more than that, the group found is too low. A shell is the nuclei of one element that lie about as far from the defect's middle and whose principal values match within about 5% of the largest, by symmetry or by chance. Its values are their mean, and its place, neighbours and axis are those of one of them. Only the defect's own atoms, those with the most spin and the most strongly coupled are given, and none that lies nearly as close to the defect's image in the next cell. The values are for one frozen structure, whose spin can be gathered on fewer atoms than ESR finds. A real centre that hops or tunnels between like distortions shows their average, and one on another of the host's sites may differ.", "approximate_point_group": "C1", "shells": [{"nucleus": "¹³C", "count": 1, "role": "the defect's own and the one with the most spin in HSE06", "place_Å": "0.37 0.59 -0.35", "neighbours": "2 O at 1.37 to 1.40 Å and 1 Ga at 2.01 Å", "spin_on_each_atom": {"HSE06": 0.648, "DD-PBE0": 0.652, "r²SCAN": 0.65, "PBEsol": 0.572}, "spin_in_its_sphere_in_HSE06": {"s": 0.029, "p": 0.353}, "isotropic_a_MHz": {"HSE06": 125, "DD-PBE0": 127, "r²SCAN": 187, "PBEsol": 84.6}, "core's_part_of_a_in_HSE06_MHz": -79.6, "axial_b_MHz": {"HSE06": 69.3, "DD-PBE0": 69.6, "r²SCAN": 72.5, "PBEsol": 60.6}, "principal_values_in_HSE06_MHz": [263, 55.7, 55.4], "axis_of_b_in_HSE06": "0.13 -0.30 0.95"}, {"nucleus": "⁶⁹Ga", "count": 1, "place_Å": "-0.92 2.42 -1.64", "from_the_nearest_atom_with_the_most_spin_Å": 2.59, "neighbours": "4 O at 1.79 to 1.95 Å", "spin_on_each_atom": {"HSE06": 0.017, "DD-PBE0": 0.017, "r²SCAN": 0.018, "PBEsol": 0.022}, "spin_in_its_sphere_in_HSE06": {"s": 0.005, "p": 0.007, "d": 0.005}, "isotropic_a_MHz": {"HSE06": 96.4, "DD-PBE0": 94.1, "r²SCAN": 118, "PBEsol": 153}, "axial_b_MHz": {"HSE06": 5.96, "DD-PBE0": 5.91, "r²SCAN": 6.36, "PBEsol": 7.01}, "principal_values_in_HSE06_MHz": [108, 92.2, 88.7], "axis_of_b_in_HSE06": "0.34 0.12 0.93", "quadrupole_coupling_eQVzz/h_MHz": {"HSE06": 40.1, "DD-PBE0": 40.3, "r²SCAN": 38.5, "PBEsol": 38.6}, "η_in_HSE06": 0.47}, {"nucleus": "⁶⁹Ga", "count": 1, "place_Å": "2.58 0.91 1.11", "from_the_nearest_atom_with_the_most_spin_Å": 2.67, "neighbours": "4 O at 1.79 to 1.94 Å", "spin_on_each_atom": {"HSE06": 0.008, "DD-PBE0": 0.008, "r²SCAN": 0.008, "PBEsol": 0.009}, "spin_in_its_sphere_in_HSE06": {"s": 0.004, "p": 0.006, "d": 0.001}, "isotropic_a_MHz": {"HSE06": 76.3, "DD-PBE0": 75.6, "r²SCAN": 90.9, "PBEsol": 76.0}, "axial_b_MHz": {"HSE06": 4.73, "DD-PBE0": 4.7, "r²SCAN": 4.93, "PBEsol": 5.44}, "principal_values_in_HSE06_MHz": [85.8, 71.8, 71.4], "axis_of_b_in_HSE06": "0.36 0.08 0.93", "quadrupole_coupling_eQVzz/h_MHz": {"HSE06": 37.3, "DD-PBE0": 37.4, "r²SCAN": 35.8, "PBEsol": 35.9}, "η_in_HSE06": 0.69}, {"nucleus": "⁶⁹Ga", "count": 1, "place_Å": "-0.79 -0.49 -1.58", "from_the_nearest_atom_with_the_most_spin_Å": 2.01, "neighbours": "3 O at 1.81 to 1.86 Å and 1 C at 2.01 Å", "spin_on_each_atom": {"HSE06": 0.017, "DD-PBE0": 0.017, "r²SCAN": 0.013, "PBEsol": 0.023}, "spin_in_its_sphere_in_HSE06": {"s": 0.003, "p": 0.007, "d": 0.013}, "isotropic_a_MHz": {"HSE06": 54.0, "DD-PBE0": 52.1, "r²SCAN": 32.3, "PBEsol": 79.4}, "axial_b_MHz": {"HSE06": 15.4, "DD-PBE0": 15.5, "r²SCAN": 15.4, "PBEsol": 15.2}, "principal_values_in_HSE06_MHz": [84.8, 43.7, 33.7], "axis_of_b_in_HSE06": "0.60 0.76 0.25", "quadrupole_coupling_eQVzz/h_MHz": {"HSE06": -36.1, "DD-PBE0": -36.3, "r²SCAN": -34.4, "PBEsol": -34.0}, "η_in_HSE06": 0.8}, {"nucleus": "¹⁷O", "count": 1, "place_Å": "-0.15 1.83 0.05", "from_the_nearest_atom_with_the_most_spin_Å": 1.4, "neighbours": "1 C at 1.40 Å and 2 Ga at 1.95 to 2.04 Å", "spin_on_each_atom": {"HSE06": 0.095, "DD-PBE0": 0.095, "r²SCAN": 0.092, "PBEsol": 0.094}, "spin_in_its_sphere_in_HSE06": {"s": 0.003, "p": 0.065}, "isotropic_a_MHz": {"HSE06": -24.1, "DD-PBE0": -24.2, "r²SCAN": -34.6, "PBEsol": -21.6}, "core's_part_of_a_in_HSE06_MHz": 12.0, "axial_b_MHz": {"HSE06": -17.1, "DD-PBE0": -17.2, "r²SCAN": -16.2, "PBEsol": -16.0}, "principal_values_in_HSE06_MHz": [-58.3, -8.17, -5.65], "axis_of_b_in_HSE06": "0.07 -0.39 0.92", "quadrupole_coupling_eQVzz/h_MHz": {"HSE06": 8.33, "DD-PBE0": 8.33, "r²SCAN": 8.16, "PBEsol": 8.05}, "η_in_HSE06": 0.74}, {"nucleus": "⁶⁹Ga", "count": 1, "place_Å": "-0.81 0.99 1.79", "from_the_nearest_atom_with_the_most_spin_Å": 2.48, "neighbours": "5 O at 1.88 to 2.04 Å", "spin_on_each_atom": {"HSE06": 0.028, "DD-PBE0": 0.028, "r²SCAN": 0.027, "PBEsol": 0.034}, "spin_in_its_sphere_in_HSE06": {"s": -0.002, "p": 0.004, "d": 0.009}, "isotropic_a_MHz": {"HSE06": -31.7, "DD-PBE0": -33.6, "r²SCAN": -30.3, "PBEsol": 16.2}, "axial_b_MHz": {"HSE06": 7.31, "DD-PBE0": 7.25, "r²SCAN": 7.28, "PBEsol": 8.3}, "principal_values_in_HSE06_MHz": [-40.2, -37.8, -17.1], "axis_of_b_in_HSE06": "-0.22 0.88 0.41", "quadrupole_coupling_eQVzz/h_MHz": {"HSE06": 24.1, "DD-PBE0": 24.3, "r²SCAN": 23.7, "PBEsol": 23.3}, "η_in_HSE06": 0.73}, {"nucleus": "¹⁷O", "count": 1, "place_Å": "1.71 0.69 -0.61", "from_the_nearest_atom_with_the_most_spin_Å": 1.37, "neighbours": "1 C at 1.37 Å and 2 Ga at 1.94 to 2.20 Å", "spin_on_each_atom": {"HSE06": 0.081, "DD-PBE0": 0.081, "r²SCAN": 0.077, "PBEsol": 0.081}, "spin_in_its_sphere_in_HSE06": {"s": 0.001, "p": 0.054}, "isotropic_a_MHz": {"HSE06": -8.38, "DD-PBE0": -8.54, "r²SCAN": -18.3, "PBEsol": -2.92}, "core's_part_of_a_in_HSE06_MHz": 10.4, "axial_b_MHz": {"HSE06": -14.9, "DD-PBE0": -15.0, "r²SCAN": -13.9, "PBEsol": -13.8}, "principal_values_in_HSE06_MHz": [-38.2, 7.36, 5.73], "axis_of_b_in_HSE06": "0.10 -0.40 0.91", "quadrupole_coupling_eQVzz/h_MHz": {"HSE06": -6.8, "DD-PBE0": -6.83, "r²SCAN": -6.77, "PBEsol": -6.21}, "η_in_HSE06": 0.89}, {"nucleus": "⁶⁹Ga", "count": 1, "place_Å": "2.42 2.56 -2.21", "from_the_nearest_atom_with_the_most_spin_Å": 3.41, "neighbours": "5 O at 1.90 to 2.01 Å", "spin_on_each_atom": {"HSE06": 0.005, "DD-PBE0": 0.005, "r²SCAN": 0.006, "PBEsol": 0.008}, "spin_in_its_sphere_in_HSE06": {"s": 0.001, "p": 0.002, "d": 0.001}, "isotropic_a_MHz": {"HSE06": 17.1, "DD-PBE0": 16.0, "r²SCAN": 26.1, "PBEsol": 44.8}, "axial_b_MHz": {"HSE06": 1.65, "DD-PBE0": 1.63, "r²SCAN": 1.83, "PBEsol": 2.07}, "principal_values_in_HSE06_MHz": [20.4, 15.6, 15.3], "axis_of_b_in_HSE06": "0.30 0.72 -0.62", "quadrupole_coupling_eQVzz/h_MHz": {"HSE06": 31.1, "DD-PBE0": 31.2, "r²SCAN": 30.2, "PBEsol": 29.6}, "η_in_HSE06": 0.16}], "agreement_between_methods": {"about": "Each is against HSE06. The overlap is 1 − Σ|s − s′|/Σ(|s| + |s′|) over all atoms, and is 1 where their spins are the same. The counts and the mean are over the shells above that have a principal value of 5 MHz or more in HSE06, and the mean is of the changes' sizes, in the principal value whose axis lies nearest to that of HSE06's largest. DD-PBE0 has nearly HSE06's share of exact exchange in this host, so their agreement is little test.", "DD-PBE0": {"overlap_of_the_atoms'_spins": 1.0, "shells_with_the_same_sign_of_a": "8 of 8", "same_strongest_shell": true, "mean_change_in_the_largest_principal_value_percent": 2}, "r²SCAN": {"overlap_of_the_atoms'_spins": 0.99, "shells_with_the_same_sign_of_a": "8 of 8", "same_strongest_shell": true, "mean_change_in_the_largest_principal_value_percent": 22}, "PBEsol": {"overlap_of_the_atoms'_spins": 0.92, "shells_with_the_same_sign_of_a": "7 of 8", "same_strongest_shell": true, "mean_change_in_the_largest_principal_value_percent": 49}}, "host_crystal": {"space_group": "C2/m", "primitive_cell_Å": ["0.0000 3.0398 0.0000", "-1.3888 0.0000 5.6410", "6.1283 -1.5199 0.0022"], "supercell_matrix": [[-2, -2, -1], [-4, 1, 0], [1, -1, -2]], "nearest_image_Å": 12.6}, "run_times": ["a rough start in PBEsol or PBEsol+U, an HSE06 relaxation, and the couplings in HSE06 and then in the three other methods, in VASP (170 atoms): 11,951 s on 32 vCPUs (AMD EPYC)."]}